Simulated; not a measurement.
{"property": "formation energy and charge levels of a defect in a 2D semiconductor or insulator", "host": "monolayer HfS₂ (1T)", "formula": "HfS2", "defect": "Re on a site of Hf beside a vacancy on a site of S", "symbol": "Re_Hf–v_S", "series": ["Atoms on a site of Hf, beside a vacancy on a site of S, in monolayer HfS₂, with what is put in changing", "Monolayers with Re on the site of a cation beside a vacancy on the site of an anion, with the host changing"], "method": "Plane-wave PAW DFT in our DFT code, on a free-standing monolayer that repeats only in its plane, with no symmetry and no vibrations. r²SCAN+rVV10 made 73 rough relaxations in a cell of 36 sites at one k-point, from different sites, remade bonds, random moves and net spins, and from the lowest neutral shapes among 120 relaxations in the learned potential PET-MAD and in another. r²SCAN+rVV10 relaxed the lowest few at each charge in the main cell of 108 sites at Γ, and HSE06, which has no dispersion here, relaxed the lowest few of those, and each charge's shape at the next. r²SCAN+rVV10 also tried HSE06's lowest. rev-vdW-DF2 relaxed only r²SCAN+rVV10's lowest, or failing that HSE06's. Each of these three functionals has its own lattice, which is held. Forces were brought under 0.025 eV/Å. The charges from −2 to +2 were tried. The screened hybrid is a single point on HSE06's structure. It is r²SCAN with a share of exact exchange that follows the sheet's calculated screening, from 10% at short range to 100% at long range. Spin–orbit coupling is only in the values that name it, which are single points with any moment along the normal. Each listed charge's lowest state in the main cell was tested by our DFT code's search for lower electronic states. A charged cell is corrected to a lone defect by our own form of the dielectric-slab correction (after Komsa and others, Phys. Rev. X 4, 031044), with r²SCAN+rVV10's static polarisabilities and the far atoms' potentials.", "lab_check_and_known_error": "This kind missed its lab check for levels, sites and ionisation energies, and passed it for the type of doping. The levels were measured by tunnelling in Mo and W dichalcogenides on substrates, while these sheets are free, and are themselves uncertain by 0.1 to 0.35 eV. With spin–orbit shifts added, HSE06's one-electron levels missed 21 measured depths by 0.30 eV on average (14% of the gap, against a mark of 10%), mostly by being shallower, and ordered 87% of clearly different pairs rightly. Its charge transition levels missed 12 by 0.29 eV (15%), the screened hybrid's by 0.27 (14%), and both ordered only 55% rightly. HSE06 had the measured type of doping in 24 of 26 cases, and the site, shape or spin in 10 of 14, some of them measured on thicker crystals, and two hosts' ionisation energies missed by 3% on average. Before doubtful measurements were set aside those were 25 of 29, 10 of 15 and, for three hosts, 6%. No formation energy was checked against a measurement. In r²SCAN+rVV10, and mostly in Mo and W dichalcogenides, a cell about twice as large moved formation energies and levels by 0.02 eV on average (under 1% of the mean energy or gap), though a shallow carrier's can move by 0.2. In that functional VASP repeated 49 formation energies to 0.02 eV on average (0.7% of their mean size), and 99 levels to under 0.01 eV (0.3% of the gap). In 59 cases from across this kind, a search with three times the starts found an HSE06 state that was over 0.1 eV lower (4% of a typical gap) at 10 of 195 charges, by up to 0.85 eV, though at none in a Mo or W dichalcogenide.", "definitions": "A defect counts as named while its guests stay near their sites and no other atom leaves its own by most of a bond. Other defects of the same atoms, such as swaps, weren't searched in full. Charge transition levels are thermodynamic, between the lowest shapes and spins found at each charge, and include the weakly screened energy of charging a sheet in vacuum. Of the band gaps, only the screened hybrid's and G₀W₀'s have that energy too, so a level just beyond another method's edge (a negative depth) can be inside a free sheet's gap. The screened hybrid's depths can be a few tenths of an eV too large, as its gap is mostly wider than G₀W₀'s and lacks spin–orbit coupling. A substrate or a dielectric would narrow the gap, and make donors and acceptors shallower. A carrier spreads over the cell if its mean weight on the outer half of the atoms is over 60% of that on all. A charge that is only such a carrier isn't counted, and a method that doesn't hold a charge has no value for its levels. A defect that is positive at mid-gap acts as a donor, and one that is negative as an acceptor, while a neutral one may still be a deep trap. There two charges are given where a level lies within 0.1 eV, and a neutral defect's spread carrier counts as given up. The screening length is 2π times the in-plane polarisability. One-electron levels are Kohn–Sham eigenvalues above that method's valence band, aligned by the far atoms with no charge correction. They're among the ten bands on either side of the last filled one, less those that spread over the cell. Without spin or spin–orbit coupling each holds two electrons. HSE06's solid reservoirs have r²SCAN+rVV10's cells, which are scaled to its own minimum unless they hold layers, chains or molecules. In a limit that is rich in one of the host's elements, the monolayer sets the other's, and no further compound is considered. A method in which the monolayer is unstable against its elements has no such limits. Heights count from the bent sheet, and nearest atoms are in Å from the defect's middle, with z along the normal. Moments are Hirshfeld's. A small v is a vacancy.", "notes": ["HSE06 suits metals poorly, so its formation energies that rest on metallic Re are less sure, though the levels don't rest on that. In HSE06, r²SCAN+rVV10 and rev-vdW-DF2 that metal has a cohesion of about 6.8, 8.0 and 8.1 eV an atom.", "In r²SCAN+rVV10 the level to the charge -2 lies well inside the conduction band, and isn't listed.", "The charge +3 wasn't tried, and may be stable too."], "host_values": {"lattice_constants_Å": {"HSE06": [3.649], "r²SCAN+rVV10": [3.633], "rev-vdW-DF2": [3.629]}, "bonds_in_HSE06_Å": {"Hf–S": [2.55]}, "band_gap_eV": {"HSE06": 2.18, "screened hybrid": 3.05, "r²SCAN+rVV10": 1.63, "rev-vdW-DF2": 1.22, "r²SCAN+rVV10 with spin–orbit coupling": 1.56, "G₀W₀ from r²SCAN, on HSE06's structure": 3.04}, "valence_band_from_the_vacuum_eV": {"HSE06": -7.06, "screened hybrid": -7.5, "r²SCAN+rVV10": -6.71, "rev-vdW-DF2": -6.52, "r²SCAN+rVV10 with spin–orbit coupling": -6.64}, "static_screening_length_in_r²SCAN+rVV10_Å": 101.8, "carriers_trapped_by_the_perfect_sheet": {"about": "In the same cells and methods, the sheet with no defect was searched for a pair of holes or of electrons that traps itself, from joined atoms and broken bonds, and in HSE06 for a single carrier, from a few distortions. A positive depth means that they are lower trapped than in the band, and a negative one that the state is metastable. No barrier to trapping was calculated, and none of this was checked against a measurement.", "states": [{"carriers": "two holes", "structure_in_HSE06": "Of the host's atoms, these have drawn together: S–S from 3.65 to 2.09 Å. Of the host's atoms, these have drawn apart: Hf–S from 2.55 to 3.66 Å (×2). The sheet bends by 0.2 Å across the cell.", "transition": "(+2/0)", "above_the_valence_band_eV": {"HSE06": -0.27, "screened hybrid": 0.06, "r²SCAN+rVV10": -0.7}}]}, "formation_energy_eV_per_formula_unit": {"HSE06": -5.32, "r²SCAN+rVV10": -5.21, "rev-vdW-DF2": -4.72}}, "formation_energy_when_neutral_eV": {"from hcp Re, hcp Hf and α-S": {"HSE06": 7.6, "r²SCAN+rVV10": 7.95, "rev-vdW-DF2": 7.22}, "on the two limits": "They are lower bounds, since a guest's own compounds with the host's elements may form first, which can raise them by several eV.", "Hf-rich, with Re from hcp Re": {"HSE06": 4.94, "r²SCAN+rVV10": 5.34, "rev-vdW-DF2": 4.86}, "S-rich, with Re from hcp Re": {"HSE06": 2.28, "r²SCAN+rVV10": 2.74, "rev-vdW-DF2": 2.5}}, "energy_to_part_it_into_its_two_neutral_defects_eV": {"HSE06": 1.07, "r²SCAN+rVV10": 0.84, "rev-vdW-DF2": 0.85}, "charge_with_the_Fermi_level_at_mid_gap": {"HSE06": "+1", "screened hybrid": "+1", "r²SCAN+rVV10": "+1", "rev-vdW-DF2": "+1 or 0"}, "charges_stable_within_the_gap": {"HSE06": [2, 1, 0, -1], "screened hybrid": [2, 1, 0, -1]}, "charge_transition_levels": [{"transition": "(+2/+1)", "from_the_vacuum_eV": {"HSE06": -6.1, "screened hybrid": -6.11, "r²SCAN+rVV10": -6.11, "rev-vdW-DF2": -6.31, "r²SCAN+rVV10 with spin–orbit coupling": -6.13}, "above_the_valence_band_eV": {"HSE06": 0.96, "screened hybrid": 1.39, "r²SCAN+rVV10": 0.6, "rev-vdW-DF2": 0.21, "r²SCAN+rVV10 with spin–orbit coupling": 0.51}, "below_the_conduction_band_eV": {"HSE06": 1.22, "screened hybrid": 1.67, "r²SCAN+rVV10": 1.03, "rev-vdW-DF2": 1.01, "r²SCAN+rVV10 with spin–orbit coupling": 1.05}}, {"transition": "(+1/0)", "from_the_vacuum_eV": {"HSE06": -5.74, "screened hybrid": -5.76, "r²SCAN+rVV10": -5.77, "rev-vdW-DF2": -5.98, "r²SCAN+rVV10 with spin–orbit coupling": -5.77}, "above_the_valence_band_eV": {"HSE06": 1.32, "screened hybrid": 1.73, "r²SCAN+rVV10": 0.94, "rev-vdW-DF2": 0.54, "r²SCAN+rVV10 with spin–orbit coupling": 0.88}, "below_the_conduction_band_eV": {"HSE06": 0.86, "screened hybrid": 1.32, "r²SCAN+rVV10": 0.69, "rev-vdW-DF2": 0.68, "r²SCAN+rVV10 with spin–orbit coupling": 0.69}}, {"transition": "(0/-1)", "from_the_vacuum_eV": {"HSE06": -5.2, "screened hybrid": -5.21, "r²SCAN+rVV10": -5.28, "rev-vdW-DF2": -5.5, "r²SCAN+rVV10 with spin–orbit coupling": -5.26}, "above_the_valence_band_eV": {"HSE06": 1.86, "screened hybrid": 2.28, "r²SCAN+rVV10": 1.43, "rev-vdW-DF2": 1.02, "r²SCAN+rVV10 with spin–orbit coupling": 1.38}, "below_the_conduction_band_eV": {"HSE06": 0.33, "screened hybrid": 0.77, "r²SCAN+rVV10": 0.19, "rev-vdW-DF2": 0.2, "r²SCAN+rVV10 with spin–orbit coupling": 0.19}}], "agreement_of_the_methods": "HSE06, r²SCAN+rVV10 and rev-vdW-DF2 agree on the sign of the formation energy from the elements, and span 0.73 eV, or 9% of the largest. HSE06, screened hybrid, r²SCAN+rVV10 and rev-vdW-DF2 agree on its charge at mid-gap, though a level lies close to there. From the vacuum, the 4 functionals' (+2/+1) levels span 0.21 eV, or 10% of HSE06's gap. From the vacuum, the 4 functionals' (+1/0) levels span 0.24 eV, or 11% of HSE06's gap. From the vacuum, the 4 functionals' (0/-1) levels span 0.30 eV, or 14% of HSE06's gap.", "states": [{"charge": 2, "method": "HSE06", "net_spin_μB": 3, "structure": "One Re lies 0.18 Å along the normal and 0.35 Å sideways from a site of Hf, with 5 S at 2.27 and 2.40 (×4) Å and 4 Hf at 3.41 (×2) and 3.66 (×2) Å. A site of S is empty, and around it Hf–Hf is 4.15 Å, against 3.65 Å in the perfect sheet. The two sites are 2.55 Å apart. The sheet bends by 0.1 Å across the cell.", "largest_moments_μB": ["Re 2.00", "S 0.20", "S 0.12", "S 0.12", "S 0.09", "S 0.09", "Hf 0.06"], "Bader_charges_e": ["Re +1.30"], "one_electron_levels_in_the_gap_eV": {"HSE06": ["0.16 (×2): up, filled, 64% on S, 26% on Re, 9% on Hf", "2.08: up, empty, 43% on S, 33% on Hf, 24% on Re", "2.00: down, empty, 39% on S, 36% on Hf, 24% on Re", "2.05: down, empty, 39% on S, 38% on Hf, 23% on Re", "2.09: down, empty, 39% on S, 34% on Hf, 26% on Re"], "r²SCAN+rVV10 with spin–orbit coupling": ["0.16: filled", "0.26: filled", "1.26: empty", "1.35: empty", "1.40: empty", "1.49: empty"]}, "charge_correction_eV": 1.89, "nearest_atoms": ["Re 0.00 -1.23 -0.23", "S -0.01 -3.09 -1.53", "S 1.64 0.11 -1.37", "S -1.65 0.11 -1.35", "S 1.69 -1.89 1.33", "S -1.67 -1.89 1.35", "Hf -2.07 2.41 -0.34", "Hf 2.08 2.41 -0.36", "Hf -1.85 -4.08 0.05", "Hf 1.85 -4.08 0.03", "S 1.82 4.27 1.26", "S -3.55 1.29 1.32", "S -1.82 4.28 1.27", "S 3.56 1.28 1.29", "S 0.00 3.25 -1.51", "Hf -3.64 -0.90 -0.03", "Hf 3.64 -0.90 -0.06"], "next_states_found": [{"higher_by_eV": {"HSE06": 0.44}, "net_spin_μB": 1, "structure": "One Re lies 0.20 Å along the normal and 0.39 Å sideways from a site of Hf, with 5 S at 2.25, 2.37 and 2.39 (×3) Å and 4 Hf at 3.35, 3.38 and 3.67 (×2) Å. A site of S is empty, and around it Hf–Hf is 4.14 Å, against 3.65 Å in the perfect sheet. The two sites are 2.55 Å apart. The sheet bends by 0.2 Å across the cell."}]}, {"charge": 1, "method": "HSE06", "net_spin_μB": 2, "structure": "One Re lies 0.09 Å along the normal and 0.46 Å sideways from a site of Hf, with 5 S at 2.32, 2.38 (×2), 2.40 and 2.50 Å and 4 Hf at 3.06, 3.33, 3.57 and 3.68 Å. A site of S is empty, and around it Hf–Hf is 4.14 Å, against 3.65 Å in the perfect sheet. The two sites are 2.55 Å apart. The sheet bends by 0.1 Å across the cell.", "largest_moments_μB": ["Re 1.38", "S 0.12", "S 0.09", "S 0.09", "Hf 0.08", "S 0.06"], "Bader_charges_e": ["Re +1.09"], "one_electron_levels_in_the_gap_eV": {"HSE06": ["0.12: up, filled, 48% on S, 43% on Re, 9% on Hf", "0.39: up, filled, 55% on S, 33% on Re, 12% on Hf", "0.46: up, filled, 48% on S, 36% on Re, 16% on Hf", "0.85: down, filled, 41% on S, 39% on Re, 20% on Hf", "1.98: down, empty, 40% on S, 36% on Hf, 24% on Re", "2.12: down, empty, 43% on Hf, 40% on S, 17% on Re"], "r²SCAN+rVV10 with spin–orbit coupling": ["0.17: filled", "0.34: filled", "0.47: filled", "0.78: filled", "1.27: empty", "1.41: empty"]}, "charge_correction_eV": 0.49, "nearest_atoms": ["Re -0.04 -1.28 -0.12", "S -1.60 0.14 -1.26", "S 1.64 0.11 -1.34", "S 0.09 -3.06 -1.61", "S 1.72 -1.87 1.38", "S -1.73 -1.88 1.47", "Hf -2.04 2.45 -0.31", "Hf 2.09 2.42 -0.41", "Hf -1.68 -3.86 -0.02", "Hf 1.86 -4.01 0.00", "S 1.86 4.30 1.22", "S 3.58 1.34 1.28", "S -1.78 4.34 1.27", "S -3.53 1.37 1.36", "Hf -3.58 -0.85 0.06", "S 0.01 3.29 -1.52", "Hf 3.61 -0.85 -0.06"], "next_states_found": [{"higher_by_eV": {"HSE06": 0.06}, "net_spin_μB": 2, "structure": "One Re lies 0.21 Å along the normal and 0.40 Å sideways from a site of Hf, with 5 S at 2.27 and 2.42 (×4) Å and 4 Hf at 3.33 (×2), 3.48 and 3.50 Å. A site of S is empty, and around it Hf–Hf is 4.12 Å, against 3.65 Å in the perfect sheet. The two sites are 2.55 Å apart. The sheet bends by 0.2 Å across the cell."}, {"higher_by_eV": {"HSE06": 0.06}, "net_spin_μB": 4, "structure": "One Re lies 0.11 Å along the normal and 0.17 Å sideways from a site of Hf, with 5 S at 2.43 (×4) and 2.46 Å and 4 Hf at 3.46 (×2) and 3.60 (×2) Å. A site of S is empty, and around it Hf–Hf is 4.07 Å, against 3.65 Å in the perfect sheet. The two sites are 2.55 Å apart. The sheet bends by 0.1 Å across the cell."}]}, {"charge": 0, "method": "HSE06", "net_spin_μB": 1, "structure": "One Re lies 0.56 Å sideways from a site of Hf, with 5 S at 2.38 (×3) and 2.50 (×2) Å and 4 Hf at 2.99 (×2) and 3.59 (×2) Å. Around a taken site of Hf, S–S has closed from 3.65 to 3.20 Å. A site of S is empty, and around it Hf–Hf is 4.12 Å, against 3.65 Å in the perfect sheet. The two sites are 2.54 Å apart.", "largest_moments_μB": ["Re 0.75", "S 0.07", "S 0.06"], "Bader_charges_e": ["Re +0.87"], "one_electron_levels_in_the_gap_eV": {"HSE06": ["0.40: up, filled, 47% on Re, 42% on S, 11% on Hf", "0.65 (×2): up, filled, 43% on S, 38% on Re, 20% on Hf", "0.86 (×2): down, filled, 40% on S, 38% on Re, 22% on Hf", "2.09: down, empty, 40% on Hf, 39% on S, 21% on Re"], "r²SCAN+rVV10 with spin–orbit coupling": ["0.35: filled", "0.47: filled", "0.59: filled", "0.70: filled", "0.85: filled", "1.37: empty"]}, "nearest_atoms": ["Re 0.00 -1.33 -0.02", "S 1.60 0.15 -1.23", "S -1.60 0.14 -1.24", "S 0.00 -3.03 -1.68", "S -1.75 -1.85 1.51", "S 1.75 -1.85 1.51", "Hf -2.06 2.46 -0.35", "Hf 2.06 2.46 -0.35", "Hf -1.69 -3.79 -0.03", "Hf 1.69 -3.80 -0.03", "S -1.81 4.37 1.24", "S 1.82 4.37 1.24", "Hf 3.55 -0.80 0.05", "Hf -3.55 -0.80 0.05", "S -3.56 1.42 1.35", "S 3.56 1.42 1.35", "S 0.00 3.34 -1.52", "S 0.00 -5.01 1.42"], "next_states_found": [{"higher_by_eV": {"HSE06": 0.4}, "net_spin_μB": 3, "structure": "One Re lies 0.07 Å along the normal and 0.37 Å sideways from a site of Hf, with 5 S at 2.42 (×3) and 2.47 (×2) Å and 4 Hf at 3.19 (×2) and 3.55 (×2) Å. A site of S is empty, and around it Hf–Hf is 4.06 Å, against 3.65 Å in the perfect sheet. The two sites are 2.55 Å apart."}]}, {"charge": -1, "method": "HSE06", "net_spin_μB": 0, "structure": "One Re lies 0.05 Å along the normal and 0.61 Å sideways from a site of Hf, with 5 S at 2.36, 2.41 (×2), 2.50 and 2.52 Å and 4 Hf at 2.91 (×2), 3.42 and 3.45 Å. Around a taken site of Hf, S–S has closed from 3.65 to 3.13 Å. A site of S is empty, and around it Hf–Hf is 4.10 Å, against 3.65 Å in the perfect sheet. The two sites are 2.55 Å apart. The sheet bends by 0.2 Å across the cell.", "Bader_charges_e": ["Re +0.67"], "one_electron_levels_in_the_gap_eV": {"HSE06": ["0.84: filled, 39% on S, 36% on Re, 25% on Hf", "0.90: filled, 40% on Re, 38% on S, 22% on Hf", "1.07: filled, 43% on Re, 38% on S, 19% on Hf"], "r²SCAN+rVV10 with spin–orbit coupling": ["0.64 (×2): filled", "0.77 (×2): filled", "0.99 (×2): filled"]}, "charge_correction_eV": 0.45, "nearest_atoms": ["Re -0.01 -1.36 -0.06", "S 1.57 0.17 -1.28", "S -1.56 0.17 -1.29", "S 0.00 -3.02 -1.73", "S -1.69 -1.85 1.58", "S 1.69 -1.85 1.58", "Hf -1.65 -3.75 -0.05", "Hf 1.66 -3.75 -0.05", "Hf 2.06 2.47 -0.41", "Hf -2.05 2.46 -0.41", "Hf -3.37 -0.81 0.08", "Hf 3.39 -0.81 0.09", "S -3.51 1.45 1.33", "S 3.52 1.45 1.34", "S 1.81 4.38 1.20", "S -1.80 4.38 1.20", "S 0.01 3.39 -1.58", "S 0.01 -5.01 1.42"]}], "lowest_neutral_shapes_of_the_search": [{"method": "r²SCAN+rVV10, roughly, in the small cell", "above_the_lowest_eV": 0.0, "net_spin_μB": 1, "structure": "One Re lies 0.57 Å sideways from a site of Hf, with 5 S at 2.37 (×2), 2.39, 2.43 and 2.54 Å and 4 Hf at 2.89, 3.10, 3.47 and 3.71 Å. A site of S is empty, and around it Hf–Hf is 4.10 Å, against 3.63 Å in the perfect sheet. The two sites are 2.55 Å apart."}, {"method": "r²SCAN+rVV10, roughly, in the small cell", "above_the_lowest_eV": 0.69, "net_spin_μB": 3, "structure": "One Re lies 0.21 Å sideways from a site of Hf, with 5 S at 2.43 (×2), 2.47 (×2) and 2.67 Å and 6 Hf at 3.41, 3.47, 3.58 (×2) and 3.74 (×2) Å. A site of S is empty, and around it Hf–Hf is 3.67 Å, against 3.63 Å in the perfect sheet. The two sites are 2.55 Å apart."}], "run_times": ["r²SCAN+rVV10 single point in our DFT code (36 atoms): 14 s on 4 vCPUs (AMD EPYC).", "r²SCAN+rVV10 rough relaxations of the search, up to eight in turn, in our DFT code, 18 runs (35 atoms): 51 to 2,143 s each on 4 vCPUs (AMD EPYC, Intel Xeon).", "relaxations with a learned potential, and not DFT (35 atoms): 3 s on one shared H100.", "relaxations with the learned potential PET-MAD, and not DFT (35 atoms): 85 s on 16 vCPUs (AMD EPYC).", "r²SCAN+rVV10 single point in our DFT code, 6 runs (107 to 108 atoms): 43 to 204 s each on 16 vCPUs (AMD EPYC, Intel Xeon).", "r²SCAN+rVV10 relaxation in our DFT code, 11 runs (107 atoms): 144 to 922 s each on 16 vCPUs (AMD EPYC, Intel Xeon).", "HSE06 single point in our DFT code (108 atoms): 17 s on one H200.", "HSE06 relaxation in our DFT code, 15 runs (107 atoms): 14 to 62 s each on one H100.", "HSE06 search for a lower electronic state in our DFT code, 5 runs (107 atoms): 36 to 64 s each on one H100.", "r²SCAN+rVV10 search for a lower electronic state in our DFT code, 4 runs (107 atoms): 331 to 1,439 s each on 16 vCPUs (Intel Xeon).", "screened hybrid single point in our DFT code (108 atoms): 38 s on one H200.", "screened hybrid single point with a search for a lower electronic state in our DFT code, 4 runs (107 atoms): 51 to 125 s each on one H100.", "rev-vdW-DF2 single point in our DFT code (108 atoms): 30 s on 16 vCPUs (AMD EPYC).", "rev-vdW-DF2 relaxation with a search for a lower electronic state in our DFT code, 4 runs (107 atoms): 85 to 523 s each on 16 vCPUs (AMD EPYC, Intel Xeon).", "r²SCAN+rVV10 spin–orbit single point in our DFT code (108 atoms): 22 s on one H100.", "r²SCAN+rVV10 spin–orbit single point with a search for a lower electronic state in our DFT code, 4 runs (107 atoms): 21 to 41 s each on one H100."]}